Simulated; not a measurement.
{"formula": "K4MnF6", "space_group": "R-3c", "property": "refractive index and optical absorption", "method": {"name": "r²SCAN+U by independent particles, moved to HSE06's gap, without excitons, local fields, phonons or spin–orbit coupling", "program": "dft", "known_error": "We have no test on magnets, and in our tests on 54 other crystals with direct gaps over 1.2 eV, it missed the refractive index measured below the gap by 3% on average."}, "notes": ["In a magnet one shift for all transitions is crude, and those within an ion's own shell, which colour many such crystals, are missing.", "The onsets share the error of HSE06's gap. We have no test on such salts of divalent manganese, and in our tests on ten ionic halides without moments, to which it gave 4 to 6 eV, HSE06 was 1.1 to 2.6 eV narrower than the measured band gap.", "The remaining notes are on the crystal's structure and ground state.", "In our tests on five chlorides and bromides, the gap in r²SCAN with a U was up to 1.5 eV too narrow. We have tested no fluoride, whose gap may be several eV too narrow.", "r²SCAN+U can choose the wrong magnetic order, or give one to a crystal that really has none."], "caution": "Some of these results are doubtful; see the notes after them.", "structure": {"cell": {"a": 10.122, "c": 12.628}, "sites": [["K", "6a", 0, 0, 0.25], ["K", "18e", 0.3647, 0, 0.25], ["Mn", "6b", 0, 0, 0], ["F", "36f", 0.025, 0.1821, 0.4019]], "relaxed_in": "r²SCAN+U (U = 1.7 eV on Mn)", "starting_structure": "a calculated one from the Alexandria database"}, "values": {"refractive_index_at_long_wavelengths": 1.42, "electronic_permittivity": 2.03, "refractive_index_at_589_nm": 1.43, "refractive_index_at_589_nm_by_polarisation": {"across c": 1.43, "along c": 1.44}, "birefringence_at_long_wavelengths": 0.006, "birefringence_at_589_nm": 0.006, "abbe_number": 88, "onset_of_direct_absorption_at_1_per_μm_eV": 7.07, "onset_above_band_gap_eV": 2.13, "onset_of_direct_absorption_at_10_per_μm_eV": 8.6, "direct_absorption_at_589_nm_per_μm": 0, "efficiency_of_an_ideal_solar_cell_0.5_μm_thick_by_direct_absorption_percent": 0.0}, "ground_state": {"method": "r²SCAN+U", "program": "dft", "energy_above_hull_meV_per_atom": 8, "magnetic_order": "ferromagnetic", "kind_of_order_is_decided_in_this_method": false}, "notes_on_the_results": {"notes": ["Every transition is moved up by 1.06 eV, which makes the least direct gap 5.00 eV, as in HSE06. The band gap in HSE06 is 4.94 eV, and without phonons nothing is absorbed between the two.", "The transition across r²SCAN+U's least direct gap, at Γ, is forbidden or nearly so: its Kane energy 2|p|²/m is under 0.01 eV. The first transition at that point whose mean Kane energy is 1 eV or more lies 3.02 eV higher.", "Direct absorption that is under 1 per μm, but can still matter in a thick piece, begins at the least direct gap of 5.00 eV.", "Some polarisation reaches 1 per μm at 6.76 eV, but from 6.87 to 7.06 eV none does, and only at 7.27 eV do they all. By axis, it is first reached at 6.76 eV across c and 7.15 eV along c. In between, the strongest absorption falls back to 0.80 per μm, at 7.00 eV.", "Up to 12 eV, the mean ε₂, smoothed by 0.1 eV, has peaks of 1.2 at 10.0 eV and 1.6 at 11.6 eV.", "A weaker band lies below the main absorption, and the onset at 1 per μm may be either's.", "The remaining notes are on the crystal's structure and ground state.", "The magnetic order is undecided, since the lowest states are too close to rank with confidence.", "The gap depends on the order: in r²SCAN+U and on the same k-points, another state, with opposed spins and no net moment, has a gap that is 0.13 eV wider."]}, "run_times": {"this_property": ["HSE06 single point with band energies (22 atoms, 3×3×3 k-mesh, bands at 3 k-points, spin-polarised): 65 s on 16 vCPUs (AMD EPYC).", "r²SCAN+U single point with independent-particle optics (22 atoms, 108 k-points, 184 bands, k·p interpolation between the k-points, spin-polarised): 24 s on 16 vCPUs (AMD EPYC).", "r²SCAN+U single point with independent-particle optics (22 atoms, 108 k-points, 1 k-point for the optics, 52 empty bands, spin-polarised): 17 s on 16 vCPUs (AMD EPYC).", "Together these used 28 vCPU-minutes."]}}